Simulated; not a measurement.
{"material": "GaN with Sr on 12.5% of the cation sites and Ge on 12.5% of the cation sites, stress-free", "series": ["GaN with 6 X on cation sites and 6 Ge on cation sites, in a cell of 48 formula units, stress-free: the element X changes", "GaN with 6 Sr on cation sites and 6 X on cation sites, in a cell of 48 formula units, stress-free: the element X changes", "GaN with n Sr on cation sites and n Ge on cation sites, in a cell of 48 formula units, stress-free: the number n changes"], "method": "Plane-wave PAW DFT in our DFT code, with static nuclei, in a neutral periodic cell of 48 formula units, Ga36Sr6Ge6N48. Structures were searched with the learned potential PET-MAD, which also proposed the steps, and relaxed on r²SCAN+rVV10's forces at the k-point (¼, ¼, ¼). Values in r²SCAN, PBEsol and LDA are each relaxed again in that functional, on its own lattice, and HSE06's are single points on the r²SCAN+rVV10 structures. Energies, gaps and charges are taken on four k-points that include Γ, after a search for lower electronic states, which also tries spin in the main method, and in the others if the gap is narrow. A gap is between the last filled and the first empty level there, a defect's included. The smooth cutoff is centred at 570 eV, or 510 eV in HSE06. The cell's size and c/a are free, and it keeps its hexagonal shape. The cations are in one fixed quasi-random arrangement. Coordinations are Hoppe's effective ones, with their weighted bond lengths. The dopants' and vacancies' sites aren't searched again in the reversed state, so it can differ in energy. Uniform reversal is a climbing elastic band on which the columns of atoms along c are held in step. The atoms are otherwise free. A barrier is its top over the starting state. That top wasn't tested for a second unstable direction, so a lower way may lie beside it. The polarisation is half the charge that a reversal moves along c, by Berry phases. Those phases, and the images' and the reversed state's energies, are at (¼, ¼, ¼). The steepest slope is the field along c at which the band's own path would run downhill throughout. Nothing is relaxed in a field, so it only estimates the intrinsic coercive field. Real films switch by nuclei and moving walls, at lower fields. The free path holds no atoms, and its barrier depends on the cell's size. It was searched with PET-MAD, on which its way between the saddles rests. The other methods have only the saddle that is highest in the main one.", "known_errors": ["The checks against measurements give mean differences, for r²SCAN+rVV10 unless another method is named. Our marks were set beforehand. A value's is in brackets, and changes between compositions or stresses have to be within 50% of their size, with 80% going the right way.", "The polarisation, against the remanent one of AlScN, AlBN, AlYN, AlGdN, GaScN and ZnMgO films: 7% off on 15 values (mark 10%); the changes are 37% off; 6 of 6 go the right way. This met our marks.", "The steepest slope of a uniform reversal's energy against its polarisation, in stress-free cells, against alloy films' coercive fields: 4.0 times as large on 9 values (mark 50%). This missed our marks. In clamped AlScN it's 6 times. Films switch by nuclei and moving walls.", "That slope's relative changes, against those of coercive fields: the changes are 39% off; 12 of 14 go the right way. This met our marks.", "Barriers have no measured values. Other dopants weren't checked, nor the effects of vacancies.", "VASP's r²SCAN+rVV10 differs by 1% on 6 barriers (of 228 meV per formula unit on average).", "In undoped crystals, on 24 barriers (of 409 meV per formula unit on average), the differences from the RPA are 3% for r²SCAN+rVV10, 4% for r²SCAN, 8% for PBEsol, 4% for LDA and 2% for HSE06.", "The free path is searched twice, the second time harder, and the lower sound one is kept. ", "Our DFT code warns that the Berry phases' mesh is coarse, but 2×2×4 k-points changed 7 polarisations by 0.2% at most.", "Another quasi-random arrangement of the dopants changed 12 uniform barriers by 4% on average, and 19 meV per formula unit at most."], "starting_state": {"r²SCAN+rVV10": {"a_A": 3.271, "c_A": 5.292, "c_over_a": 1.618, "mean_u": 0.3785, "least_and_most_buckling_of_a_column_A": [0.22, 0.79], "volume_per_cation_site_A3": 24.51, "by_element": {"Ga": {"coordination": 3.9, "bond_A": 1.953, "bader_charge_e": 1.64}, "Ge": {"coordination": 3.9, "bond_A": 1.892, "bader_charge_e": 2.03}, "Sr": {"coordination": 4.1, "bond_A": 2.382, "bader_charge_e": 1.43}, "N": {"coordination": 3.5, "bond_A": 1.946, "bader_charge_e": -1.67}}}, "gap_eV": {"r²SCAN+rVV10": 0.92, "HSE06": 1.78}}, "uniform_reversal": {"by the layered hexagonal structure": {"motion": "Each buckled layer flattens, and buckles the other way.", "barrier_meV_per_formula_unit": {"r²SCAN+rVV10": 432.9, "r²SCAN": 433.5, "PBEsol": 401.3, "LDA": 415.7, "HSE06": 438.9}, "polarisation_uC_per_cm2": {"r²SCAN+rVV10": 126.2, "r²SCAN": 125.5, "PBEsol": 125.7, "LDA": 128.3}, "steepest_slope_as_a_field_there_and_back_MV_per_cm": {"r²SCAN+rVV10": [44.2, 44.6], "r²SCAN": [52.5, 54.8], "PBEsol": [41.7, 42.1], "LDA": [43.9, 43.2]}, "reversed_state's_energy_meV_per_formula_unit": {"r²SCAN+rVV10": -6.6, "r²SCAN": -6.0, "PBEsol": -5.5, "LDA": -6.3}, "r²SCAN+rVV10": {"anions'_mean_travel_against_the_cations_A": 1.289, "effective_charge_of_an_anion_over_that_travel_e": -2.99, "images": {"charge_switched_uC_per_cm2": [0.0, 2.4, 8.5, 22.5, 49.0, 84.7, 124.0, 164.8, 201.4, 227.9, 242.3, 249.2, 252.4], "energy_meV_per_formula_unit": [0.0, 11.7, 55.4, 141.2, 272.0, 390.2, 433.5, 389.1, 272.6, 146.2, 57.8, 8.9, -6.6], "largest_force_left_eV_per_A": 0.06}}, "top": {"r²SCAN+rVV10": {"a_A": 3.428, "c_A": 4.777, "c_over_a": 1.394, "mean_u": 0.4995, "least_and_most_buckling_of_a_column_A": [-0.01, 0.01], "volume_per_cation_site_A3": 24.31, "by_element": {"Ga": {"coordination": 3.6, "bond_A": 1.957, "bader_charge_e": 1.65}, "Ge": {"coordination": 4.1, "bond_A": 1.917, "bader_charge_e": 2.04}, "Sr": {"coordination": 4.6, "bond_A": 2.398, "bader_charge_e": 1.44}, "N": {"coordination": 3.3, "bond_A": 1.953, "bader_charge_e": -1.67}}}, "gap_eV": {"r²SCAN+rVV10": 1.08, "HSE06": 1.93}}}}, "lowest_free_path_found": {"search": "PET-MAD relaxed 10 paths, towards 1 reversed state. The one that was kept, by its r²SCAN+rVV10 top, began as the route by the layered hexagonal structure, taken by single columns. It has 21 high summits in PET-MAD, of which r²SCAN+rVV10 refined 1.", "barrier_meV_per_formula_unit": {"r²SCAN+rVV10": 93.6, "r²SCAN": 89.2, "PBEsol": 88.0, "LDA": 93.3, "HSE06": 87.2}, "r²SCAN+rVV10": {"barrier_eV_per_cell": 4.49, "barrier_over_the_lowest_uniform_one": 0.22, "columns_at_the_top": {"under a fifth of the way": 14, "on their way": 1, "over four fifths of the way": 9}}, "top": {"r²SCAN+rVV10": {"a_A": 3.285, "c_A": 5.337, "c_over_a": 1.625, "mean_u": 0.4732, "least_and_most_buckling_of_a_column_A": [-0.81, 0.81], "volume_per_cation_site_A3": 24.94, "by_element": {"Ga": {"coordination": 3.9, "bond_A": 1.952, "bader_charge_e": 1.65}, "Ge": {"coordination": 3.8, "bond_A": 1.88, "bader_charge_e": 2.02}, "Sr": {"coordination": 4.1, "bond_A": 2.392, "bader_charge_e": 1.44}, "N": {"coordination": 3.5, "bond_A": 1.943, "bader_charge_e": -1.67}}}, "gap_eV": {"r²SCAN+rVV10": 0.89, "HSE06": 1.8}}}, "changes": {"from": "GaN, stress-free", "the barrier to uniform reversal by the layered hexagonal structure, in meV per formula unit": {"r²SCAN+rVV10": -57.3, "r²SCAN": -61.9, "PBEsol": -66.8, "LDA": -71.3, "HSE06": -50.8, "methods_agree_on_the_sign": "yes"}, "the barrier on the lowest free path found, in meV per formula unit": {"r²SCAN+rVV10": -32.6, "r²SCAN": -30.8, "PBEsol": -30.5, "LDA": -33.3, "HSE06": -29.2, "methods_agree_on_the_sign": "yes"}, "the polarisation that reverses by the layered hexagonal structure, in μC/cm²": {"r²SCAN+rVV10": -8.0, "r²SCAN": -8.0, "PBEsol": -8.0, "LDA": -8.3, "methods_agree_on_the_sign": "yes"}}, "r²SCAN+rVV10_structure_at_the_top_by_the_layered_hexagonal_structure": {"cell_A": [[10.284, 0.0, 0.0], [0.0, 11.875, 0.0], [0.0, 0.0, 9.554]], "fractional_positions": {"Ga": "0.9965 0.9909 0.9858; 0.1652 0.2656 0.9725; 0.9946 0.1697 0.1989; 0.1567 0.4122 0.2219; 0.9976 0.0016 0.4513; 0.1531 0.2563 0.4709; 0.9909 0.1653 0.7413; 0.1445 0.4170 0.7158; 0.9998 0.5019 0.9720; 0.9957 0.6584 0.2252; 0.1674 0.9257 0.2230; 0.9914 0.4999 0.4678; 0.1547 0.7449 0.4606; 0.9918 0.6645 0.7178; 0.1556 0.9085 0.7215; 0.3307 0.1814 0.2281; 0.5013 0.4191 0.2318; 0.4956 0.2612 0.4723; 0.3244 0.5012 0.9597; 0.5076 0.7345 0.0073; 0.5080 0.9345 0.2163; 0.5137 0.7379 0.4349; 0.5191 0.9017 0.7214; 0.8283 0.2575 0.9641; 0.6689 0.1780 0.2477; 0.6786 0.9932 0.4581; 0.8412 0.2475 0.4735; 0.6733 0.1639 0.6858; 0.8405 0.4137 0.7217; 0.6776 0.5008 0.9659; 0.8392 0.7472 0.9773; 0.8318 0.9205 0.2158; 0.6744 0.5006 0.4794; 0.8378 0.7536 0.4574; 0.6944 0.6721 0.7207; 0.8435 0.9160 0.7153", "Ge": "0.1554 0.7428 0.9927; 0.4999 0.2754 0.9652; 0.3284 0.6447 0.2233; 0.3185 0.4978 0.4752; 0.8353 0.4120 0.2196; 0.6782 0.6505 0.2213", "Sr": "0.3332 0.0028 0.9703; 0.3433 0.9966 0.4702; 0.3200 0.1573 0.7137; 0.5019 0.4288 0.7146; 0.3354 0.6903 0.7154; 0.6705 0.0168 0.9659", "N": "0.9933 0.0078 0.2194; 0.1557 0.2520 0.1875; 0.0020 0.1666 0.4667; 0.1518 0.4178 0.4508; 0.0070 0.0044 0.7169; 0.1311 0.2651 0.7540; 0.9823 0.1587 0.9728; 0.1638 0.4307 0.9839; 0.9884 0.4936 0.2249; 0.1715 0.7235 0.1980; 0.9971 0.6612 0.4530; 0.1417 0.8990 0.4312; 0.9918 0.5044 0.7145; 0.1285 0.7579 0.7549; 0.9967 0.6602 0.9909; 0.1445 0.8956 0.0148; 0.3327 0.0168 0.2198; 0.5050 0.2576 0.2514; 0.3199 0.2020 0.4532; 0.5003 0.4360 0.4567; 0.3383 0.9413 0.7185; 0.5192 0.2392 0.6890; 0.3458 0.2100 0.9884; 0.4958 0.4337 0.9911; 0.3242 0.4885 0.2517; 0.5006 0.6962 0.2249; 0.3236 0.6637 0.4448; 0.5358 0.8926 0.4132; 0.2929 0.4956 0.6806; 0.5463 0.7504 0.7175; 0.3296 0.6592 0.9937; 0.5086 0.8861 0.0225; 0.6800 0.0168 0.2287; 0.8350 0.2575 0.2215; 0.6772 0.1652 0.4630; 0.8313 0.4129 0.4586; 0.6728 0.9974 0.6942; 0.8326 0.2509 0.7159; 0.6549 0.2150 0.9717; 0.8420 0.4185 0.9819; 0.6791 0.4900 0.2110; 0.8315 0.7500 0.2288; 0.6813 0.6574 0.4365; 0.8416 0.9154 0.4685; 0.7030 0.5162 0.7325; 0.8445 0.7544 0.7051; 0.6801 0.6599 0.0048; 0.8503 0.9008 0.9618"}}, "run_times": ["one route's r²SCAN+rVV10 relaxations and elastic bands in our DFT code, with starts and steps from PET-MAD (96 atoms): 798 s on 8 vCPUs (AMD EPYC 9755).", "a search for paths with PET-MAD, and its r²SCAN+rVV10 saddles in our DFT code, 2 runs (96 atoms): 2,931 to 5,774 s each on 16 vCPUs (Intel Xeon 6975P-C, Intel Xeon Platinum 8259CL).", "r²SCAN+rVV10 single points in our DFT code, with a search for lower electronic states and Bader charges (96 atoms): 1,117 s on 8 vCPUs (AMD EPYC 9755).", "the phases, bands and saddle relaxed again in r²SCAN, in our DFT code, with steps from PET-MAD (96 atoms): 1,308 s on 8 vCPUs (AMD EPYC 9755).", "r²SCAN single points in our DFT code, with a search for lower electronic states (96 atoms): 139 s on 8 vCPUs (AMD EPYC 9755).", "the phases, bands and saddle relaxed again in PBEsol, in our DFT code, with steps from PET-MAD (96 atoms): 547 s on 8 vCPUs (AMD EPYC 9755).", "PBEsol single points in our DFT code, with a search for lower electronic states (96 atoms): 793 s on 8 vCPUs (AMD EPYC 9755).", "the phases, bands and saddle relaxed again in LDA, in our DFT code, with steps from PET-MAD (96 atoms): 588 s on 8 vCPUs (AMD EPYC 9755).", "LDA single points in our DFT code, with a search for lower electronic states (96 atoms): 249 s on 8 vCPUs (AMD EPYC 9755).", "HSE06 single points in our DFT code, with a search for lower electronic states (96 atoms): 129 s on one H100.", "r²SCAN+rVV10 single points in our DFT code, with a search for lower electronic states and Berry phases (96 atoms): 307 s on 8 vCPUs (AMD EPYC 9755).", "r²SCAN single points in our DFT code, with a search for lower electronic states and Berry phases (96 atoms): 228 s on 8 vCPUs (AMD EPYC 9755).", "PBEsol single points in our DFT code, with a search for lower electronic states and Berry phases (96 atoms): 220 s on 8 vCPUs (AMD EPYC 9755).", "LDA single points in our DFT code, with a search for lower electronic states and Berry phases (96 atoms): 201 s on 8 vCPUs (AMD EPYC 9755)."]}